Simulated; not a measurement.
{"formula": "ZrMnNiAl5", "space_group": "I4mm", "property": "Bader charges", "method": {"name": "r²SCAN, with Bader's analysis of the density", "program": "our DFT code", "known_error": "In our tests on over 100 crystals, our DFT code's and VASP's mean charges of an element differed by 0.01 e in the median, and by about 0.3 e at most, in perchlorates, where our DFT code's match a calculation with all the electrons."}, "notes": ["Sites are numbered by element in the order of the structure's list, and are given only where an element's atoms differ by 0.05 e or more.", "A Bader charge is not an oxidation state: in a salt it's usually smaller, and in an alloy it also counts how the atoms share the space.", "Our own script averages the atoms' charges, and gives any maximum of the density on a bond between two like atoms of a non-metal or metalloid to those atoms.", "Electrons between the atoms, as in an electride, count as an atom's unless the density has a maximum there.", "The remaining notes are on the crystal's structure and ground state.", "r²SCAN can give a metal moments that are too large, or that the real one lacks, and can choose the wrong order."], "values": {"mean_charges_e": {"Zr": 0.83, "Mn": -1.14, "Ni": -2.02, "Al": 0.47}, "charges_of_unlike_sites_e": {"Al1": -0.35, "Al2": 0.57, "Al3": 0.76}, "mean_basin_volumes_Å3": {"Zr": 16.5, "Mn": 17.7, "Ni": 19.7, "Al": 13.2}}, "structure": {"cell": {"a": 4.012, "c": 14.897}, "sites": [["Zr", "2a", 0, 0, 0], ["Mn", "2a", 0, 0, 0.241], ["Ni", "2a", 0, 0, 0.7574], ["Al", "2a", 0, 0, 0.4927], ["Al", "4b", 0, 0.5, 0.1405], ["Al", "4b", 0, 0.5, 0.3533]], "relaxed_in": "r²SCAN", "starting_structure": "a calculated one from the Open Quantum Materials Database"}, "ground_state": {"method": "r²SCAN", "program": "our DFT code", "energy_above_hull_meV_per_atom": 55, "magnetic_order": "ferromagnetic"}, "run_times": {"this_property": ["Our DFT code, r²SCAN single point with Bader charges (8 atoms, 800 k-points, spin-polarised): 97 s on 4 vCPUs (AMD EPYC)."]}}